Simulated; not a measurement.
{"formula": "Ce2ScB6C3", "space_group": "P6/mmm", "property": "electric field gradients and quadrupole couplings", "method": {"name": "r²SCAN", "program": "dft", "known_error": "In our tests on 74 crystals, 83 quadrupole couplings of various elements lay typically 10% from the measured ones, and within 25% four times in five, though small ones can be far off."}, "notes": ["The gradients are for atoms at rest. Vzz is the tensor's principal value of largest size. A coupling is the size of eQVzz/h, for the isotope's tabulated quadrupole moment Q (Stone, IAEA, INDC(NDS)-0833, 2021).", "Spin–orbit coupling is left out, which can move the gradients at and beside Ce. In our tests it moved some heavy elements' by next to nothing, and Bi's in Bi₂Se₃ by over half.", "The remaining notes are on the crystal's structure and ground state.", "r²SCAN leaves the 4f electron of trivalent Ce at the Fermi level, which can make an insulator a metal. A partly filled 4f shell has several states in r²SCAN, and a calculation can end in one that is up to 0.1 eV per atom above the lowest."], "caution": "Some of these results are doubtful; see the notes after them.", "structure": {"cell": {"a": 6.558, "c": 3.549}, "sites": [["Ce", "2c", "1/3", "2/3", 0], ["Sc", "1a", 0, 0, 0], ["B", "6k", 0.2735, 0, 0.5], ["C", "3g", 0.5, 0, 0.5]], "relaxed_in": "r²SCAN", "starting_structure": "a calculated one, made by putting other elements into a structure from the Materials Project or the Crystallography Open Database and relaxing it with the learned potential PET-OMat"}, "values": {"sites": {"Ce": {"Vzz_1e21_V_per_m2": null}, "Sc": {"Vzz_1e21_V_per_m2": -0.06, "asymmetry": 0.0, "isotope": "45Sc", "quadrupole_coupling_size_MHz": 0.301, "highest_NQR_line_MHz": 0.065}, "B": {"Vzz_1e21_V_per_m2": 1.17, "asymmetry": 0.76, "Vzz_axis": "along c", "isotope": "11B", "quadrupole_coupling_size_MHz": 1.15, "highest_NQR_line_MHz": 0.63}, "C": {"Vzz_1e21_V_per_m2": -2.71, "asymmetry": 0.67}}}, "ground_state": {"method": "r²SCAN", "program": "dft", "energy_above_hull_meV_per_atom": 0, "magnetic_order": "none"}, "notes_on_the_results": {"notes": ["In 10²¹ V/m², Vzz comes out as −2.04 (asymmetry 0.00) at Ce. That isn't given as a value, since the f shell may be partly filled, and this calculation can't be relied on for which of its orbitals are filled.", "By Löwdin's projections, B's p orbital along the axis of Vzz holds 0.81 electrons, and the two across it 0.86 each on average. These counts move charge from anions to cations, so they compare only between sites with like neighbours, and to about 0.03 electron. In our tests an imbalance of under 0.2 electron followed the gradient poorly.", "At Sc and C, a coarser mesh of k-points may change the gradient by up to a quarter, or by 0.04 × 10²¹ V/m² where it is small."]}, "run_times": {"this_property": ["r²SCAN single point with electric field gradients (12 atoms, 1,800 k-points): 8 s on 16 vCPUs (AMD EPYC).", "r²SCAN single point with electric field gradients (12 atoms, 896 k-points): 51 s on 4 vCPUs (Intel Xeon).", "r²SCAN single point (12 atoms, 896 k-points): 31 s on 4 vCPUs (Intel Xeon).", "Together these used 7.6 vCPU-minutes."]}}